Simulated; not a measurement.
{"formula": "VRuRh", "space_group": "P6_3/mmc", "property": "Bader charges", "method": {"name": "r²SCAN, with Bader's analysis of the density", "program": "our DFT code", "known_error": "In our tests on over 100 crystals, our DFT code's and VASP's mean charges of an element differed by 0.01 e in the median, and by about 0.3 e at most, in perchlorates, where our DFT code's match a calculation with all the electrons."}, "notes": ["A Bader charge is not an oxidation state: in a salt it's usually smaller, and in an alloy it also counts how the atoms share the space.", "Our own script averages the atoms' charges, and gives any maximum of the density on a bond between two like atoms of a non-metal or metalloid to those atoms.", "Electrons between the atoms, as in an electride, count as an atom's unless the density has a maximum there."], "values": {"mean_charges_e": {"V": 1.23, "Ru": -0.41, "Rh": -0.82}, "mean_basin_volumes_Å3": {"V": 9.0, "Ru": 15.5, "Rh": 15.9}}, "structure": {"cell": {"a": 4.197, "c": 5.294}, "sites": [["V", "2c", "1/3", "2/3", 0.25], ["Ru", "2a", 0, 0, 0], ["Rh", "2d", "1/3", "2/3", 0.75]], "relaxed_in": "r²SCAN", "starting_structure": "a calculated one from the Alexandria database"}, "ground_state": {"method": "r²SCAN", "program": "our DFT code", "energy_above_hull_meV_per_atom": 37, "magnetic_order": "none"}, "run_times": {"this_property": ["Our DFT code, r²SCAN single point with Bader charges (6 atoms, 1,440 k-points): 17 s on 4 vCPUs (Intel Xeon)."]}}